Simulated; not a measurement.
{"formula": "KAg3Mg4F12", "space_group": "Im-3", "property": "effective masses", "method": {"name": "r²SCAN without spin–orbit coupling or phonons, as the bare bands' conductivity masses, averaged over each edge's carriers at 300 K", "program": "The DFT code and BoltzTraP2 26.3.1", "known_error": "We have no test on bands as narrow as its holes', whose masses depend strongly on the functional, and whose real carriers often hop as small polarons, while in our tests the electrons' masses of 12 semiconductors were 8% off HSE06's."}, "notes": ["The distance to the next band is the least at one k-point, among the states within 0.1 eV of the edge.", "The remaining notes are on the crystal's structure and ground state.", "r²SCAN puts Cu's and Ag's filled d levels too high, so such a compound's gap is typically 1 to 2 eV too narrow, and can close."], "caution": "Some of these results are doubtful; see the notes after them.", "structure": {"cell": {"a": 7.848}, "sites": [["K", "2a", 0, 0, 0], ["Ag", "6b", 0, 0.5, 0.5], ["Mg", "8c", 0.25, 0.25, 0.25], ["F", "24g", 0, 0.2214, 0.2755]], "relaxed_in": "r²SCAN", "starting_structure": "a calculated one from the Alexandria database"}, "values": {"electron_mass_mₑ": 0.55, "electron_density_of_states_mass_mₑ": 0.55, "effective_density_of_conduction_states_at_300_K_per_cm3": 1e+19, "conduction_bottom_at": "Γ", "distance_to_the_next_conduction_band_eV": 3.16, "hole_mass_mₑ": 28, "hole_density_of_states_mass_mₑ": 37, "effective_density_of_valence_states_at_300_K_per_cm3": 5.7e+21, "valence_top_at": "Γ", "distance_to_the_next_valence_band_eV": 0.0}, "ground_state": {"method": "r²SCAN", "program": "dft", "energy_above_hull_meV_per_atom": 2, "magnetic_order": "none"}, "notes_on_the_results": {"notes": ["Three bands meet at the valence top, to within 5 meV.", "With spin–orbit coupling the valence top is at H, so the holes' masses may differ from these."]}, "run_times": {"this_property": ["r²SCAN single point with band energies, 3 runs (20 atoms, 32 k-points): from 12 s (bands at 1 k-point) to 20 s (bands at 32 k-points) on 4 vCPUs (Intel Xeon), summing to 48 s.", "r²SCAN single point with band energies, 3 runs (20 atoms, 32 k-points): from 6 s (bands at 82 k-points) to 51 s (bands at 320 k-points) on 16 vCPUs, summing to 72 s.", "BoltzTraP2, band interpolation and Boltzmann transport (20 atoms, 5 bands, 104 irreducible k-points): 4 s on 4 vCPUs (AMD EPYC).", "Together these used 23 vCPU-minutes."]}}